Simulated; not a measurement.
{"formula": "AgV2(PO4)3", "space_group": "R-3c", "property": "relaxed structure and formation energy", "method": {"name": "r²SCAN+U (U = 1 eV on V)", "program": "dft", "known_error": "On oxides and halides with a U in our tests, it missed measured formation enthalpies by 0.03 eV per atom and volumes by 1% on average. Its competing phases and elements may have used any of our builds. Put on one zero, their energies agreed within 0.13 meV per atom in nine of ten, but about one magnetic run in fifty ended in another state."}, "notes": ["A learned potential took the relaxation's first steps, and DFT finished it. No distortion of lower symmetry was looked for, except any that an order of spins or orbitals brings, so the crystal may be unstable against one.", "The hull is built from a list of measured and predicted phases of these elements, in the same method. Most of those were relaxed by a learned potential and then loosely by DFT, which in a few left the potential's cell as it was.", "The energies of the metals with a U, and of O₂, F₂ and Cl₂, each have a shift that is fitted to measured formation enthalpies.", "A label such as O1 counts that element's sites, in the structure's order.", "Through its 6 O, Ag shares faces with 2 V, and corners with 6 P. Through its 6 O, V shares a face with 1 Ag, and corners with 6 P. Through its 4 O, P shares corners with 2 Ag and 4 V.", "The formation energy is relative to fcc Ag, V's fitted energy, black P (measured enthalpies usually start from red P or else from white P, which lies higher) and O₂'s fitted energy.", "Our list of phases has no other structure of this formula, so none was compared.", "In our tests on six oxides and oxyhalides of Ti or V with one d electron, the gap in r²SCAN with a U was 0.1 to 0.7 eV too narrow in three, but about 0.8 too wide in the three whose measured gaps are only 0.1 to 0.2 eV.", "r²SCAN+U can choose the wrong magnetic order, or give one to a crystal that really has none.", "A U can give moments to a compound with one d electron that really has none, as it does the metal SrVO₃, and VO₂, whose ions really pair."], "caution": "Some of these results are doubtful; see the notes after them.", "structure": {"cell": {"a": 8.458, "c": 21.813}, "sites": [["Ag", "6b", 0, 0, 0], ["V", "12c", 0, 0, 0.146], ["P", "18e", 0.2863, 0, 0.25], ["O", "36f", 0.0281, 0.1914, 0.9099], ["O", "36f", 0.0287, 0.201, 0.1922]], "relaxed_in": "r²SCAN+U (U = 1 eV on V)", "before_relaxation": {"source": "a guess, made by putting other elements into another crystal's structure, and relaxing or resizing it with learned potentials", "space_group": "R-3c", "cell": {"a": 8.458, "c": 21.889}, "sites": [["Ag", "6b", 0, 0, 0], ["V", "12c", 0, 0, 0.1467], ["P", "18e", 0.2859, 0, 0.25], ["O", "36f", 0.0281, 0.1925, 0.9083], ["O", "36f", 0.0357, 0.2037, 0.1932]]}}, "values": {"formation_energy_eV_per_atom": -2.317, "energy_above_hull_meV_per_atom": 0, "band_gap_eV": 1.13, "gap_is_direct": false, "least_direct_gap_eV": 1.15, "density_g_per_cm3": 3.65, "volume_Å3_per_atom": 12.51, "magnetic_order": "antiferromagnetic", "kind_of_order_is_decided_in_this_method": true, "net_moment_μB_per_formula_unit": 0.0, "dimensions_of_bonding": 3, "is_polar": false, "nearest_neighbours_Å": {"P–O": 1.53, "V–O": 1.89, "Ag–O": 2.48}, "neighbours": {"Ag": "6 O at 2.48 Å", "V": "6 O (3 at 1.89 and 3 at 1.94 Å) [VO₆ octahedron, angles 85 to 94°]", "P": "4 O at 1.53 Å", "O1": "1 P at 1.53 Å, 1 V at 1.94 Å (P–O–V 147°) and 1 Ag at 2.48 Å", "O2": "1 P at 1.53 Å and 1 V at 1.89 Å (P–O–V 152°)"}, "shortest_distances_of_other_pairs_Å": {"Ag–V": 3.18}, "lowest_mixture_of_other_formulas": [{"formula": "AgV2(P2O7)2", "space_group": "P-1", "share_of_atoms": 0.583, "formation_energy_eV_per_atom": -2.368, "structure_is_by_analogy": true}, {"formula": "Ag(VO)2(PO4)2", "space_group": "P2_1/c", "share_of_atoms": 0.417, "formation_energy_eV_per_atom": -2.242, "structure_is_from": "the Materials Project"}], "energy_above_that_mixture_meV_per_atom": -1}, "notes_on_the_results": {"notes": ["The relaxed crystal is itself among the listed phases, one built by analogy with a form of CuV₂P₃O₁₂.", "Occupations of the d shells' natural orbitals, out of 1 for each spin, with U = 1 eV on V: V, majority 0.98, 0.30 × 2, 0.23 × 2 and minority 0.27 × 2, 0.17 × 2, 0.11.", "The electrons with a U may settle in several states, and this is the lowest that a search found in this cell.", "The band gap is indirect, from Γ to a point near k = (0.2, 0.2, 0.4). The least direct gap lies at a point near k = (0.07, 0.09, 0.13). Here k is in the reciprocal axes of the conventional cell."]}, "run_times": {"relaxation_and_ground_state": ["The learned potential PET-OMat, first guess at the structure, which DFT may not use (36 atoms): 9 s on 4 vCPUs (Intel Xeon).", "r²SCAN+U single point, 5 runs (36 atoms): from 17 s (16 k-points, spin-polarised, light settings) to 26 s (3×3×3 k-mesh, spin-polarised) on 4 vCPUs (AMD EPYC), summing to 1.7 min.", "r²SCAN+U single point, 16 runs (spin-polarised): from 9 s (36 atoms, 50 k-points, light settings) to 57 s (72 atoms, 32 k-points, light settings) on 16 vCPUs (AMD EPYC), summing to 7.0 min.", "r²SCAN+U search for the lowest filling of the orbitals, 2 runs (36 atoms, 9 k-points, spin-polarised, light settings): 20 s to 5.3 min each on 4 vCPUs (AMD EPYC).", "r²SCAN+U relaxation (36 atoms, 50 k-points, spin-polarised, 7 steps): 31 s on 16 vCPUs (AMD EPYC).", "r²SCAN+U single point with band energies, 4 runs (36 atoms, 108 k-points, spin-polarised): from 20 s (bands at 15 k-points) to 36 s (bands at 34 k-points) on 16 vCPUs (AMD EPYC), summing to 1.9 min.", "Together these used 3.0 vCPU-hours."]}}